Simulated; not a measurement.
{"formula": "Sr3Ga2O6", "space_group": "I4/mmm", "property": "relaxed structure and formation energy", "method": {"name": "r²SCAN", "program": "dft", "known_error": "On oxides and halides in our tests, it missed measured formation enthalpies by 0.07 eV per atom and volumes by 1% on average. Its competing phases and elements may have used one too. Put on one zero, their energies agreed within 0.13 meV per atom in nine of ten, but about one magnetic run in fifty ended in another state."}, "notes": ["A learned potential took the relaxation's first steps, and DFT finished it. No distortion of lower symmetry was looked for, except any that an order of spins or orbitals brings, so the crystal may be unstable against one.", "The hull is built from a list of measured and predicted phases of these elements, in the same method. Most of those were relaxed by a learned potential and then loosely by DFT, which in a few left the potential's cell as it was.", "A label such as Sr1 counts that element's sites, in the structure's order.", "The formation energy is relative to fcc Sr (ferromagnetic in r²SCAN, unlike the real metal; the moments lower that metal by about 8 meV per Sr atom), α-Ga and O₂ molecules.", "Our list of phases has no other structure of this formula, so none was compared.", "The gap in r²SCAN is typically 20 to 30% too narrow, by our tests."], "values": {"formation_energy_eV_per_atom": -2.65, "energy_above_hull_meV_per_atom": 16, "cohesive_energy_eV_per_atom": 5.2, "band_gap_eV": 1.78, "gap_is_direct": false, "least_direct_gap_eV": 2.54, "density_g_per_cm3": 5.53, "volume_Å3_per_atom": 13.59, "magnetic_order": "none", "dimensions_of_bonding": 3, "is_polar": false, "nearest_neighbours_Å": {"Ga–O": 1.87, "Sr–O": 2.46}, "neighbours": {"Sr1": "8 O at 2.57 Å [distorted SrO₈ cube]", "Sr2": "9 O (1 at 2.46, 4 at 2.74 and 4 at 2.75 Å)", "Ga": "5 O (1 at 1.87 and 4 at 1.96 Å) [GaO₅ square pyramid]", "O1": "1 Ga at 1.87 Å and 5 Sr (1 at 2.46 and 4 at 2.74 Å)", "O2": "2 Ga at 1.96 Å (157° apart) and 4 Sr (2 at 2.57 and 2 at 2.75 Å)"}, "shortest_distances_of_other_pairs_Å": {"Sr–Ga": 3.14, "Sr–Sr": 3.66, "Ga–Ga": 3.85}, "lowest_mixture_of_other_formulas": [{"formula": "Sr4Ga2O7", "space_group": "P2_1/c", "share_of_atoms": 0.591, "formation_energy_eV_per_atom": -2.713, "structure_is_by_analogy": true}, {"formula": "Sr2Ga2O5", "space_group": "Pbca", "share_of_atoms": 0.409, "formation_energy_eV_per_atom": -2.596, "structure_is_from": "the Materials Project"}], "energy_above_that_mixture_meV_per_atom": 16}, "structure": {"cell": {"a": 3.851, "c": 20.169}, "sites": [["Sr", "2a", 0, 0, 0], ["Sr", "4e", 0, 0, 0.1816], ["Ga", "4e", 0, 0, 0.3962], ["O", "4e", 0, 0, 0.3037], ["O", "8g", 0, 0.5, 0.0845]], "relaxed_in": "r²SCAN", "before_relaxation": {"source": "a calculated one from the Open Quantum Materials Database", "space_group": "I4/mmm", "cell": {"a": 3.867, "c": 20.075}, "sites": [["Sr", "2a", 0, 0, 0], ["Sr", "4e", 0, 0, 0.1815], ["Ga", "4e", 0, 0, 0.3966], ["O", "4e", 0, 0, 0.3031], ["O", "8g", 0, 0.5, 0.0837]]}}, "notes_on_the_results": {"notes": ["Through its 8 O, Sr1 shares faces with 2 Sr, edges with 4 Sr and 8 Ga, and corners with 8 Sr. Through its 9 O, Sr2 shares faces with 5 Sr and 4 Ga, edges with 4 Sr, and corners with 8 Sr and 1 Ga. Through its 5 O, Ga shares faces with 4 Sr, edges with 4 Sr, and corners with 1 Sr and 4 Ga (Ga–O–Ga 157°).", "The relaxed crystal is itself among the listed phases, one from OQMD.", "No moments survive from a start with parallel spins.", "The band gap is indirect, from the zone-boundary point k = (0.5, 0.5, 0.5) to Γ. The least direct gap lies at Γ. Here k is in the reciprocal axes of the conventional cell."]}, "run_times": {"relaxation_and_ground_state": ["r²SCAN single point, 2 runs (11 atoms): 8 s (72 k-points, spin-polarised) and 10 s (256 k-points) on 4 vCPUs (Intel Xeon 6975P-C).", "r²SCAN relaxation (11 atoms, 72 k-points, 4 steps): 6 s on 4 vCPUs (Intel Xeon 6975P-C).", "r²SCAN single point with band energies, 2 runs (11 atoms, 72 k-points): 6 s (bands at 16 k-points) and 11 s (bands at 56 k-points) on 4 vCPUs (AMD EPYC).", "Together these used 2.7 vCPU-minutes."]}}